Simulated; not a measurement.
{"formula": "HgBeS2", "space_group": "P-4m2", "property": "refractive index and optical absorption", "method": {"name": "r²SCAN by independent particles, moved to HSE06's gap, without excitons, local fields, phonons or spin–orbit coupling", "program": "dft", "known_error": "In our tests on 54 crystals with direct gaps over 1.2 eV, it missed the refractive index measured below the gap by 3% on average, while Abbe numbers were about a quarter too high, and absorption near the edge was often only half the measured."}, "notes": ["If p, d or f levels of Hg form a band edge, spin–orbit coupling mixes them, which can shrink the spread between polarisations.", "The onsets share the error of HSE06's gap. In our tests on 150 semiconductors to which it gave 1 to 4 eV, HSE06 missed the measured gap by 0.3 eV on average, and was up to about 1 eV too narrow in ionic ones.", "The remaining notes are on the crystal's structure and ground state.", "The gap in r²SCAN is typically 20 to 30% too narrow, by our tests."], "caution": "Some of these results are doubtful; see the notes after them.", "values": {"refractive_index_at_long_wavelengths": 2.54, "electronic_permittivity": 6.45, "refractive_index_at_589_nm": 2.82, "refractive_index_at_589_nm_by_polarisation": {"across c": 2.82, "along c": 2.84}, "birefringence_at_long_wavelengths": 0.157, "birefringence_at_589_nm": 0.021, "abbe_number": null, "onset_of_direct_absorption_at_1_per_μm_eV": 2.12, "onset_above_band_gap_eV": 0.04, "onset_of_direct_absorption_at_10_per_μm_eV": 3.22, "direct_absorption_at_589_nm_per_μm": 0.79, "efficiency_of_an_ideal_solar_cell_0.5_μm_thick_by_direct_absorption_percent": 19.2}, "structure": {"cell": {"a": 3.706, "c": 5.678}, "sites": [["Hg", "1a", 0, 0, 0], ["Be", "1c", 0.5, 0.5, 0.5], ["S", "2g", 0, 0.5, 0.3059]], "relaxed_in": "r²SCAN", "starting_structure": "a calculated one from the Open Quantum Materials Database"}, "ground_state": {"method": "r²SCAN", "program": "dft", "energy_above_hull_meV_per_atom": 101, "magnetic_order": "none"}, "notes_on_the_results": {"notes": ["Every transition is moved up by 0.60 eV, which makes the least direct gap 2.08 eV, as in HSE06. That is also its band gap.", "The transition across r²SCAN's least direct gap, at Γ, is allowed: its Kane energy 2|p|²/m is 4.80 eV, as a mean over polarisations (7.2 across c and 0.00 along c). That is summed over the 2 transitions within about 0.03 eV of the lowest.", "Some polarisation reaches 1 per μm at 2.10 eV, and at 2.79 eV all of them do, a spread of 0.69 eV. By axis, it is first reached at 2.10 eV across c and 2.79 eV along c.", "Up to 9 eV, the mean ε₂, smoothed by 0.1 eV, has peaks of 7.0 at 4.1 eV, 7.0 at 5.0 eV, 6.1 at 6.1 eV and 10 at 7.6 eV.", "Light of 589 nm lies above the direct gap, so the index there is the real part of a complex one, which we haven't tested and which can change fast with the wavelength. The mean index rises by 0.1372 from 656 to 486 nm, for an Abbe number of 13.3, which doesn't count, since the crystal absorbs at or near those wavelengths.", "Sunlight (AM1.5G) offers 12.9 mA/cm² above the band gap of 2.08 eV, of which a film 500 nm thick on a mirror, with no reflection at its front, absorbs 11.7. With only the radiative loss of a perfect absorber with that gap, a film's efficiency would be 19.2%."]}, "run_times": {"this_property": ["HSE06 single point with band energies (4 atoms, 216 k-points, bands at 1 k-point): 8 s on 16 vCPUs (AMD EPYC).", "r²SCAN single point with independent-particle optics (4 atoms, 192 k-points, 48-point k-mesh for the optics, 33 bands, k·p interpolation between the k-points): 15 s on 4 vCPUs (AMD EPYC).", "r²SCAN single point with independent-particle optics (4 atoms, 192 k-points, 1 k-point for the optics, 7 empty bands): 6 s on 4 vCPUs (AMD EPYC).", "Together these used 3.5 vCPU-minutes."]}}